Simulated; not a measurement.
{"formula": "LiMnPO4", "space_group": "Pnma", "property": "the electronic and static permittivities, Born charges and optical vibrations at Γ", "method": {"name": "the dielectric response, starting from the crystal as relaxed in r²SCAN+rVV10", "program": "our DFT code", "run_in": "r²SCAN+rVV10, with HSE06's ε∞", "as_run": ["Our DFT code calculated the vibrations at Γ and the Born charges in r²SCAN+rVV10, from the forces and the Berry phases with atoms moved, for the relaxed crystal, in its magnetic order. Perturbation theory here doesn't take that functional with spin, so the electronic permittivity is HSE06's, on the same structure. In our tests HSE06's electronic permittivity was 5% below the measured one in MnO, and 7 to 25% below PBEsol+U's in four oxides."], "by_quantity": ["birefringence: HSE06, on the structure from r²SCAN+rVV10, of the electrons alone, at long wavelengths; in size", "electronic permittivity: HSE06, on the structure from r²SCAN+rVV10", "refractive index: HSE06, on the structure from r²SCAN+rVV10, of the electrons alone, at long wavelengths"], "in_general": "Perturbation theory gives the electronic permittivity and, except in most magnets, the Born charges. Where it can't take the ground state's functional, another stands in. Harmonic vibrations give the ions' part. Against measurements, r²SCAN's electronic permittivity was typically 5% off (HSE06's 2%), at worst 31% high or 66% low, and the top frequency 3%. Across 120 crystals, r²SCAN's static permittivity was typically 4% off below 20, and 21% above. Our DFT code gives the electrons' response and force constants. A repeat uses VASP. Our own scripts take slopes where runs give only forces or Berry phases, impose symmetry and sum rules, find the modes, and apply Gonze and Lee's formulas."}, "notes": ["Our DFT code calculated the vibrations at Γ and the Born charges in r²SCAN+rVV10, from the forces and the Berry phases with atoms moved, for the relaxed crystal, in its magnetic order. Perturbation theory here doesn't take that functional with spin, so the electronic permittivity is HSE06's, on the same structure. In our tests HSE06's electronic permittivity was 5% below the measured one in MnO, and 7 to 25% below PBEsol+U's in four oxides."], "structure": {"cell": {"a": 10.356, "b": 6.076, "c": 4.702}, "sites": [["Li", "4a", 0, 0, 0], ["Mn", "4c", 0.2195, 0.25, 0.4689], ["P", "4c", 0.4094, 0.25, 0.9097], ["O", "4c", 0.0472, 0.25, 0.715], ["O", "4c", 0.4064, 0.25, 0.2339], ["O", "8d", 0.1608, 0.5481, 0.2769]], "relaxed_in": "r²SCAN+rVV10", "starting_structure": "a measured one from the Crystallography Open Database"}, "values": {"electronic_permittivity": "2.82 (in HSE06, on the structure from r²SCAN+rVV10)", "static_permittivity": 8.8, "refractive_index": "1.68 (in HSE06, on the structure from r²SCAN+rVV10)", "birefringence": "0.015 (in HSE06, on the structure from r²SCAN+rVV10)", "lowest_optical_vibration_at_Γ_in_cm⁻¹": "87 (in r²SCAN+rVV10)", "highest_vibration_at_Γ_without_the_longitudinal_shift_in_cm⁻¹": "1129 (in r²SCAN+rVV10)", "highest_vibration_at_Γ_with_the_longitudinal_shift_in_cm⁻¹": 1169}, "notes_on_the_results": {"notes": ["Electronic permittivity ε∞, with the ions held: 2.85 along a, 2.82 along b and 2.80 along c, with a mean of 2.82. Well below the gap and above the vibrations, the mean gives a refractive index of 1.680, and the birefringence is 0.015.", "Born charges in e, as means over directions: Li +1.11 (principal values +0.83, +1.16 and +1.33), Mn +2.43 (principal values +2.13, +2.55 and +2.62), P +3.37, O1 −1.71 (principal values −2.48, −1.39 and −1.26), O2 −1.66 (principal values −2.44, −1.37 and −1.19), O3 −1.77 (principal values −2.46, −1.67 and −1.17).", "Static permittivity, with the ions free and the cell held: 9.03 along a, 9.35 along b and 8.06 along c, with a mean of 8.81. Of the 5.99 that the ions add to the mean, 1.29 comes from the vibration at 239 cm⁻¹ (kinetic energy 38% Mn, 30% O, 22% Li and 10% P) and 1.16 from that at 156 cm⁻¹ (63% Li and 24% O). The lowest vibration that adds 0.1 or more is at 131 cm⁻¹ (54% O, 28% P and 14% Li), and adds 0.17. The polar vibrations' mean frequency, weighted by what each adds and taken over inverse squares, is 222 cm⁻¹.", "Optical vibrations at Γ, without the longitudinal shift, run from 87 to 1129 cm⁻¹, and number 81. The lowest one's kinetic energy is 43% O, 25% P and 24% Mn, and the highest one's 56% O and 43% P. With the field that a long polar wave brings, the highest frequency in any direction is 1169 cm⁻¹.", "For comparison, the crystal was relaxed again and calculated wholly in PBEsol, with a U of 3.9 eV on Mn, without dispersion forces. Its volume there is 2.1% larger. That gives a mean electronic permittivity of 3.04 and a static one of 9.75, with the lowest vibration at 86 cm⁻¹."]}, "run_times": {"this_calculation": ["Our DFT code, r²SCAN+rVV10 finite-difference Γ-point phonons with their ground state (28 atoms, 36 k-points, spin-polarised): 58 min on 16 vCPUs (AMD EPYC).", "Our DFT code, r²SCAN+rVV10 single point with Berry-phase polarisation, 26 runs (28 atoms, 60 k-points, spin-polarised): 53 s to 3.8 min each on 16 vCPUs, summing to 38 min.", "Our DFT code, HSE06 single point (28 atoms, 12 k-points, spin-polarised): 34 s on 16 vCPUs (AMD EPYC).", "Our DFT code, HSE06 DFPT permittivity and Born charges with their ground state (28 atoms, 12 k-points, spin-polarised): 4.5 min on 32 vCPUs (AMD EPYC).", "Our DFT code, PBEsol+U single point (28 atoms, 36 k-points, spin-polarised): 20 s on 4 vCPUs (AMD EPYC).", "Our DFT code, PBEsol+U single point (28 atoms, 126 k-points, spin-polarised): 45 s on 16 vCPUs (Intel Xeon).", "Our DFT code, PBEsol+U relaxation (28 atoms, 36 k-points, spin-polarised, 6 steps): 28 s on 16 vCPUs (AMD EPYC).", "Our DFT code, PBEsol+U single point with band energies, 3 runs (28 atoms, 126 k-points, spin-polarised): from 14 s (bands at 15 k-points) to 45 s (bands at 73 k-points) on 16 vCPUs (AMD EPYC), summing to 75 s.", "Our DFT code, PBEsol+U DFPT Γ-point phonons, permittivity and Born charges with their ground state (28 atoms, 36 k-points, spin-polarised): 20 min on 16 vCPUs (AMD EPYC).", "Together these used 34 vCPU-hours."]}}